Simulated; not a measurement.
{"formula": "CeB6", "space_group": "Pm-3m", "property": "the elastic constants, and the bulk, shear and Young's moduli", "method": {"name": "small strains, starting from the crystal as relaxed in optB86b-vdW", "program": "VASP 6.6.1", "run_in": "optB86b-vdW", "as_run": ["VASP strained the relaxed crystal, in optB86b-vdW."], "in_general": "The cell is strained slightly along each independent direction, its atoms are relaxed, and the elastic constants are read from the stresses, in the ground state's own method and magnetic order. The moduli are Hill's means for a dense polycrystal at 0 K. They say how a perfect crystal gives at first, and nothing of when it yields or breaks. Our DFT code, VASP or ABINIT gives the forces and stresses, and our own scripts fit the constants to them. Outside our DFT code they also relax the atoms, and they correct VASP's stress for its cutoff."}, "notes": ["VASP strained the relaxed crystal, in optB86b-vdW."], "values": {"bulk_modulus_in_GPa": 174, "shear_modulus_in_GPa": 122, "Young's_modulus_in_GPa": 297}, "structure": {"cell": {"a": 4.112}, "sites": [["Ce", "1a", 0, 0, 0], ["B", "6f", 0.1981, 0.5, 0.5]], "relaxed_in": "optB86b-vdW", "starting_structure": "a measured one from the Crystallography Open Database"}, "notes_on_the_results": {"notes": ["Elastic constants in GPa (atoms relaxed under strains of about 2%): C₁₁ = 486, C₁₂ = 17.6, C₄₄ = 76.5.", "A polycrystal, by Hill's mean: bulk modulus 174 GPa, shear modulus 122 GPa, Young's modulus 297 GPa, Poisson's ratio 0.22."]}, "run_times": {"this_calculation": ["The learned potential PET-OMat, finite-difference Hessian to precondition DFT's relaxation, 3 runs (7 atoms): 9 s each on 4 vCPUs (AMD EPYC), summing to 27 s.", "VASP, optB86b-vdW relaxation in a fixed cell for the elastic constants, 3 runs (7 atoms, 17×17×17 k-mesh, spin-polarised): from 86 s (2 steps) to 18 min (3 steps) on 16 vCPUs, summing to 33 min.", "Together these used 8.8 vCPU-hours."]}}